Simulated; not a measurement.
{"series": "Capture at the levels of Li_Zn–v_In in crystalline InGaZnO₄, with Ga and Zn ordered in rows", "what_changes": "the charge", "about": "These values are gathered from the members' own records, and the series may have further members that aren't given here. A pair of members is compared in the methods that have both. The methods disagree on it if two put it in opposite orders, each by more than any stated margin, and it's otherwise too close to tell if one is within that margin. Signs are counted likewise. A percentage is null where the mean size is within the margin. Agreement between methods doesn't show that they're right.", "quantities": [{"quantity": "the level above the valence band, in eV", "methods_and_checks": ["DFT, in supercells of 120 to 224 sites, with the screened hybrid HSE06, r²SCAN with 1/ε∞ of exact exchange (DD-r²SCAN), the middle-range hybrid HISS and plain r²SCAN. Each has its own band edges and its own curves, along the line between the two charges' minima. A small v is a vacancy. HSE06's levels passed their lab check, missing 55 measured ones, mostly in Si, Ge and GaN, by 0.13 eV on average (10% of the gap), while HISS's and r²SCAN's failed it. HSE06's differences within a host missed by 0.14 eV, nearly their own mean size, its only three in oxides were about 0.4 eV too shallow, and no gate oxide or silicon nitride was checked."], "members": [{"member": "(+1/0)", "note": "It lies on site 2 of In's 2 kinds (6 O at a mean 2.19 Å in the crystal). Its own record has further notes. The search for starts, in HSE06 or r²SCAN, met a state well under its own lowest Li_Zn–v_In(+1), at this charge or another, in which the host had rearranged further or another defect had formed. That state wasn't taken as a start.", "HSE06": 0.38, "DD-r²SCAN": 1.03, "HISS": 0.92}, {"member": "(0/-1)", "note": "It lies on site 2 of In's 2 kinds (6 O at a mean 2.19 Å in the crystal). Its own record has further notes.", "HSE06": 1.03, "DD-r²SCAN": 1.71, "HISS": 1.62}, {"member": "(-2/-3)", "note": "It lies on site 2 of In's 2 kinds (6 O at a mean 2.19 Å in the crystal). -2 is never the stable charge. Its own record has further notes.", "HSE06": 1.45, "DD-r²SCAN": 2.13, "HISS": 2.03, "r²SCAN": 0.63}]}, {"quantity": "the mean of the two charges' relaxation energies, in eV", "methods_and_checks": ["DFT, in supercells of 120 to 224 sites, with the screened hybrid HSE06, r²SCAN with 1/ε∞ of exact exchange (DD-r²SCAN), the middle-range hybrid HISS and plain r²SCAN. Each has its own band edges and its own curves, along the line between the two charges' minima. A small v is a vacancy. These missed their lab check: 20 in HSE06, mostly in GaN, were too large by 0.17 eV on average (53% of their mean), as an offset and not a factor, though changes within a host were good to 28%."], "members": [{"member": "(+1/0)", "note": "It lies on site 2 of In's 2 kinds (6 O at a mean 2.19 Å in the crystal). Its own record has further notes. HSE06's and DD-r²SCAN's rest on an extended curve.", "HSE06": 1.05, "DD-r²SCAN": 1.28, "HISS": 1.37}, {"member": "(0/-1)", "note": "It lies on site 2 of In's 2 kinds (6 O at a mean 2.19 Å in the crystal). Its own record has further notes. HSE06's and r²SCAN's rest on an extended curve.", "HSE06": 1.11, "DD-r²SCAN": 1.23, "HISS": 1.32, "r²SCAN": 0.5}, {"member": "(-2/-3)", "note": "It lies on site 2 of In's 2 kinds (6 O at a mean 2.19 Å in the crystal). -2 is never the stable charge. Its own record has further notes. HSE06's and r²SCAN's rest on an extended curve.", "HSE06": 1.12, "DD-r²SCAN": 1.24, "HISS": 1.32, "r²SCAN": 0.43}], "agreement": {"margin": 0.03, "all methods": {"on_each_member's_sign": {"disagree": 0}, "on_each_pair's_order": {"agree": 0}}, "DD-r²SCAN against HSE06": {"on_each_member's_sign": {"disagree": 0}, "on_each_pair's_order": {"agree": 0}, "mean_difference": 0.157, "mean_absolute_difference_as_percent_of_the_mean_size": 14.3, "mean_absolute_difference_in_changes_between_members_as_percent_of_their_mean_size": 157.1}, "HISS against HSE06": {"on_each_member's_sign": {"disagree": 0}, "on_each_pair's_order": {"agree": 0}, "mean_difference": 0.243, "mean_absolute_difference_as_percent_of_the_mean_size": 22.3, "mean_absolute_difference_in_changes_between_members_as_percent_of_their_mean_size": 171.4}, "r²SCAN against HSE06": {"on_each_member's_sign": {"disagree": 0}, "on_each_pair's_order": {"agree": 0, "disagree": 0}, "mean_difference": -0.65, "mean_absolute_difference_as_percent_of_the_mean_size": 58.3, "mean_absolute_difference_in_changes_between_members_as_percent_of_their_mean_size": null}}}, {"quantity": "the classical barrier to capturing an electron, in eV, where the level is in the gap and the curves give one under 2.5", "methods_and_checks": ["DFT, in supercells of 120 to 224 sites, with the screened hybrid HSE06, r²SCAN with 1/ε∞ of exact exchange (DD-r²SCAN), the middle-range hybrid HISS and plain r²SCAN. Each has its own band edges and its own curves, along the line between the two charges' minima. A small v is a vacancy. These missed their lab check: half of 16 in HSE06 were 0.12 to 2.3 eV where the measured activation energy is under 0.09, so a high one doesn't show that the real capture is slow."], "members": [{"member": "(+1/0)", "note": "It lies on site 2 of In's 2 kinds (6 O at a mean 2.19 Å in the crystal). Its own record has further notes. HSE06's, DD-r²SCAN's and HISS's rest on an extended curve.", "DD-r²SCAN": 0.46, "HISS": 0.43}, {"member": "(0/-1)", "note": "It lies on site 2 of In's 2 kinds (6 O at a mean 2.19 Å in the crystal). Its own record has further notes. DD-r²SCAN's rests on an extended curve.", "HSE06": 0.12, "DD-r²SCAN": 0.22, "HISS": 0.2, "r²SCAN": 0.29}, {"member": "(-2/-3)", "note": "It lies on site 2 of In's 2 kinds (6 O at a mean 2.19 Å in the crystal). -2 is never the stable charge. Its own record has further notes. HSE06's and r²SCAN's rest on an extended curve.", "HSE06": 0.02, "DD-r²SCAN": 0.08, "HISS": 0.07, "r²SCAN": 0.16}]}, {"quantity": "the classical barrier to capturing a hole, in eV, where the level is in the gap and the curves give one under 2.5", "methods_and_checks": ["DFT, in supercells of 120 to 224 sites, with the screened hybrid HSE06, r²SCAN with 1/ε∞ of exact exchange (DD-r²SCAN), the middle-range hybrid HISS and plain r²SCAN. Each has its own band edges and its own curves, along the line between the two charges' minima. A small v is a vacancy. These missed their lab check: half of 16 in HSE06 were 0.12 to 2.3 eV where the measured activation energy is under 0.09, so a high one doesn't show that the real capture is slow."], "members": [{"member": "(+1/0)", "note": "It lies on site 2 of In's 2 kinds (6 O at a mean 2.19 Å in the crystal). Its own record has further notes. HSE06's, DD-r²SCAN's and HISS's rest on an extended curve.", "HSE06": 0.08, "DD-r²SCAN": 0.0, "HISS": 0.03}, {"member": "(0/-1)", "note": "It lies on site 2 of In's 2 kinds (6 O at a mean 2.19 Å in the crystal). Its own record has further notes. HSE06's, DD-r²SCAN's, HISS's and r²SCAN's rest on an extended curve.", "HSE06": 0.0, "DD-r²SCAN": 0.08, "HISS": 0.03, "r²SCAN": 0.02}, {"member": "(-2/-3)", "note": "It lies on site 2 of In's 2 kinds (6 O at a mean 2.19 Å in the crystal). -2 is never the stable charge. Its own record has further notes. HSE06's, DD-r²SCAN's, HISS's and r²SCAN's rest on an extended curve.", "HSE06": 0.06, "HISS": 0.14, "r²SCAN": 0.06}]}]}